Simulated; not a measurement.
{"material": "Pnnm CuSe₂(001) on Pnma Nb₂C(100)", "family": "joints between two conductors", "design": {"substrate": "Nb2C", "film": "CuSe2", "fit": 1}, "method": "One abrupt interface between two stoichiometric slabs in vacuum, at 0 K, with the film strained to the substrate. Indices are on the axes of each space group's standard setting. Each crystal was relaxed beforehand in r²SCAN+rVV10 in VASP. The learned potential PET-MAD ranked its faces and endings, and with D3 chose the arrangement, and but for magnetic metals and some other magnets set the film's thinning and inner displacements and each slab's far face, which DFT holds as they are. r²SCAN+rVV10 in our DFT code (PAW, 480 eV, dipole correction) relaxed up to 6 Å on each side of the interface, and the same atoms of each slab alone, for up to three pairs of endings. The values are those of the pair with the highest work of separation less the cost of its two cuts, which is the potential's less what the bare slabs gain in DFT.", "check_against_measurements": {"summary": "The works were compared with published values for 30 pairs. The 6 pairs of solid elements, whose values rest on estimated surface energies, were 0.27 J/m² off (root mean square), but the 24 of a metal on a carbide, nitride or boride, mostly measured as liquid drops and then raised by 28% (the median by which the solid metals' calculated surface energies exceed their liquids' measured surface tensions), were 1.3 J/m² too high on average, and their differences hardly beat predicting none (1.15 against 1.26 J/m²). The work functions of 41 faces, nearly all of elements, were 0.31 eV off, and 0.11 eV too low on average. Works between other compounds, and the distance, are unchecked. About a fifth of the library was added after this comparison: most of its magnets, ordered alloys and semimetals, every crystal of over 24 atoms, and those with Pr, Nd or a noble gas.", "properties": {"work of separation": {"bar": "missed, with an error in a change of 1.18 J/m², against a bar of 0.45 and 1.44 for predicting no change", "least_change_taken_as_resolved": "1.45 J/m²"}, "contact potential": {"bar": "missed, with an error in a change of 0.41 eV, against a bar of 0.30 and 0.82 for predicting no change", "least_change_taken_as_resolved": "0.45 eV"}}}, "warnings": ["Nothing tests how far the two crystals would react in time, or whether this interface could be grown. Other faces, endings or oxygen contents can give very different values."], "caution": "Some of these results are doubtful; see the notes after them.", "substrate": {"formula": "Nb2C", "space_group": "Pnma", "lattice_lengths_A": [10.951, 3.088, 4.964], "face": "(100)", "cells_in_the_ending": 1, "outer_planes_before_relaxing": "Nb, C at 0.9 Å, Nb at 1.7 Å, Nb at 2.7 Å", "on_the_relaxed_bare_face": "each element's outermost atom lies at a depth of 0.0 Å for Nb and 0.6 Å for C", "bare_work_function_eV": 3.5}, "film": {"formula": "CuSe2", "space_group": "Pnnm", "lattice_lengths_A": [5.006, 6.195, 3.737], "face": "(001)", "cells_in_the_ending": 1, "outer_planes_before_relaxing": "CuSe₂, CuSe₂ at 1.9 Å", "on_the_relaxed_bare_face": "each element's outermost atom lies at a depth of 0.0 Å for Se and 0.4 Å for Cu", "note": "The lattice lengths are the unstrained crystal's, and the bare levels the strained film's.", "bare_work_function_eV": 5.24}, "fit": "1 cell of CuSe₂(001) on 2 of Nb₂C(100), with [100] along [001], in 30.7 Å² and 57 atoms; the film is strained by −0.3% and −0.8% in the plane and +0.8% along its normal", "values": {"work_of_separation_J_per_m2": 3.45, "shortest_distance_across_A": 2.55, "contact_potential_eV": 1.74}, "standard_errors": {"work_of_separation_J_per_m2": 0.03, "contact_potential_eV": 0.06}, "definitions": {"work_of_separation_J_per_m2": "The energy to part the interface into two relaxed slabs, with the film still strained.", "shortest_distance_across_A": "The shortest distance between an atom of the substrate and one of the film.", "contact_potential_eV": "The film's work function less the substrate's, on the bare faces that join.", "standard_errors": "Rough allowances for tied endings, a field in a slab, charge in r²SCAN's bands or a semimetal's gap on the k-mesh. They aren't statistical, and leave out the method's own error."}, "search": ["the learned potential PET-MAD, with D3's dispersion, relaxed 32 placings of 2 pairs of endings, and has a work of separation of 3.40 J/m² for this one", "Nb₂C ends, before relaxing and in one cell of its face, in Nb, C at 0.9 Å, Nb at 1.7 Å, Nb at 2.7 Å", "CuSe₂ ends, before relaxing and in one cell of its face, in CuSe₂, CuSe₂ at 1.9 Å"], "other_endings": ["in the same DFT with Nb₂C ending in another arrangement of the same planes, which ranks 0.21 J/m² behind: contact potential +1.86 eV and work of separation 3.39 J/m², with a bare work function of 3.38 eV for Nb₂C and Se–C nearest across (its joined cell's furthest atom, of Se, moved 2.43 Å; less sure, for a rearranged joined cell and the start of a reaction or of mixing)", "another pair of endings ties with the first, in this ranking or in the potential's alone, so its values could have come first"], "bonding": "shortest distance across 2.55 Å (Se–C, the film's atom first); contacts within 1.17 times their covalent radii and 0.7 Å of both atoms' shortest: Se–Nb 19.6 per nm² at 2.60–2.91 Å, Cu–Nb 3.3 per nm² at 2.80 Å", "structure": {"cell_A": [[0.0, 4.964, 0.0], [-6.176, 0.0, 0.0], [0.0, 0.0, 43.2]], "symbols": "Nb C Nb Nb C Nb Nb C Nb Nb C Nb Nb C Nb Nb C Nb Nb C Nb Nb C Nb Nb C Nb Nb C Nb Nb C Nb Nb C Nb Cu Se Se Cu Se Se Cu Se Se Cu Se Se Cu Se Se Cu Se Se Cu Se Se", "substrate_atoms": 36, "positions_from_the_learned_potential_A": [[-0.77, 3.66, 7.24], [-2.31, 2.4, 7.81], [-0.77, 1.13, 8.68], [-2.31, 3.66, 9.78], [-0.77, 4.94, 10.6], [-2.32, 1.24, 11.43], [-0.77, 3.74, 12.45], [-2.32, 0.05, 13.31], [-0.77, 1.32, 14.17], [-2.32, 3.8, 15.2], [-0.77, 2.53, 16.06], [-2.32, 1.26, 16.92], [-0.77, 3.71, 17.95], [-2.32, 2.45, 18.79], [-0.77, 1.15, 19.57], [-2.28, 3.57, 20.74], [-0.77, 0.01, 21.45], [-2.35, 1.06, 22.32], [-3.86, 3.66, 7.24], [-5.4, 2.4, 7.81], [-3.86, 1.13, 8.68], [-5.4, 3.66, 9.78], [-3.86, 4.94, 10.6], [-5.4, 1.24, 11.43], [-3.86, 3.74, 12.45], [-5.4, 0.05, 13.31], [-3.86, 1.32, 14.17], [-5.4, 3.8, 15.2], [-3.86, 2.53, 16.06], [-5.4, 1.26, 16.92], [-3.86, 3.72, 17.95], [-5.4, 2.44, 18.78], [-3.86, 1.17, 19.62], [-5.42, 3.58, 20.71], [-3.86, 4.83, 21.46], [-5.39, 1.08, 22.3], [-1.36, 2.05, 35.48], [-3.64, 1.2, 35.96], [-5.25, 2.9, 35.96], [-4.44, 4.53, 34.16], [-2.13, 3.66, 33.94], [-0.57, 0.45, 33.94], [-1.35, 2.06, 32.14], [-3.73, 1.13, 32.16], [-5.15, 2.98, 32.16], [-4.44, 4.53, 30.27], [-2.06, 3.61, 30.27], [-0.63, 0.49, 30.27], [-1.32, 2.03, 28.38], [-3.69, 1.15, 28.44], [-5.16, 2.97, 28.34], [-4.37, 4.64, 26.59], [-2.15, 3.57, 26.57], [-0.56, 0.37, 26.46], [-1.72, 1.82, 25.0], [-3.94, 1.15, 24.46], [-0.78, 3.0, 23.18]], "relaxed_positions_A": [[-0.77, 3.66, 7.24], [-2.31, 2.4, 7.81], [-0.77, 1.13, 8.68], [-2.31, 3.66, 9.78], [-0.77, 4.94, 10.6], [-2.32, 1.24, 11.43], [-0.77, 3.74, 12.45], [-2.32, 0.05, 13.31], [-0.77, 1.32, 14.17], [-2.32, 3.8, 15.2], [-0.77, 2.53, 16.06], [-2.32, 1.26, 16.92], [-0.77, 3.69, 17.95], [-2.32, 2.43, 18.8], [-0.77, 1.12, 19.6], [-2.28, 3.57, 20.75], [-0.78, 0.01, 21.48], [-2.38, 1.04, 22.37], [-3.86, 3.66, 7.24], [-5.4, 2.4, 7.81], [-3.86, 1.13, 8.68], [-5.4, 3.66, 9.78], [-3.86, 4.94, 10.6], [-5.4, 1.24, 11.43], [-3.86, 3.74, 12.45], [-5.4, 0.05, 13.31], [-3.86, 1.32, 14.17], [-5.4, 3.8, 15.2], [-3.86, 2.53, 16.06], [-5.4, 1.26, 16.92], [-3.86, 3.7, 17.96], [-5.4, 2.43, 18.8], [-3.86, 1.15, 19.66], [-5.45, 3.57, 20.74], [-3.88, 4.79, 21.51], [-5.37, 1.06, 22.37], [-1.34, 2.03, 35.48], [-3.62, 1.17, 35.96], [-5.23, 2.88, 35.96], [-4.42, 4.5, 34.16], [-2.11, 3.63, 33.94], [-0.55, 0.42, 33.95], [-1.33, 2.03, 32.14], [-3.71, 1.1, 32.16], [-5.13, 2.95, 32.16], [-4.42, 4.51, 30.28], [-2.04, 3.59, 30.28], [-0.61, 0.47, 30.28], [-1.29, 2.01, 28.38], [-3.69, 1.13, 28.47], [-5.11, 2.98, 28.36], [-4.32, 4.66, 26.55], [-2.1, 3.56, 26.59], [-0.55, 0.38, 26.53], [-1.65, 1.78, 24.97], [-3.96, 1.25, 24.54], [-0.82, 3.04, 23.14]], "largest_force_eV_per_A": 0.036}, "notes_on_the_results": {"warnings": ["The joined cell has rearranged, moving an atom of Se in CuSe₂ by 2.4 Å, and another search could end elsewhere.", "The crystals have begun to react or mix, and the values include that. These atoms have lost at least half of their shortest bonds to their own crystal, and are bonded to the other: 1 Se of CuSe₂ (from Cu to Nb)."]}, "run_times": ["structure search with the learned potential PET-MAD and D3 (57 atoms): 141 s on 16 vCPUs (Intel Xeon).", "r²SCAN+rVV10 relaxation of a slab in our DFT code, 3 runs (21 to 57 atoms): 33 to 175 s each on 16 vCPUs (AMD EPYC).", "r²SCAN+rVV10 single point of a slab in our DFT code, 3 runs (21 to 57 atoms): 38 to 162 s each on 16 vCPUs (AMD EPYC).", "r²SCAN+rVV10 relaxation of a slab in our DFT code, 2 runs (36 atoms): 78 to 152 s each on 16 vCPUs (AMD EPYC, Intel Xeon).", "r²SCAN+rVV10 single point of a slab in our DFT code, 2 runs (36 atoms): 119 to 125 s each on 16 vCPUs (AMD EPYC)."]}